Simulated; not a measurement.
{"material": "amorphous SiO₂/largely crystalline HfO₂ with an oxide layer of 75% Sr and 25% Zr", "family": "dipole layers between amorphous silica and largely crystalline hafnia", "design": {"dopant": "Sr", "codopant": "Zr", "share": 25}, "added_cations_1e14_per_cm2": {"Sr": 5.44, "Zr": 1.81}, "method": "Learned potentials made this structure. NEP89 quenched the two films, and PET-MAD relaxed them, and then, with every mass set to 25 u, melted the middle of the stack at 5000 K, held it at 3200 K for 4.5 ps, cooled it to 1400 K in 9 ps and then to 100 K, and relaxed it. r²SCAN at 500 eV (PAW, Γ point, dipole correction) then relaxed it for up to 12 steps, towards 0.12 eV/Å. Atoms tagged 0 stayed where the potentials put them, and those tagged 2 moved as one body. The undoped stacks' and crystalline oxides' values were calculated beforehand in the DFT code, with the same PAW files. A threshold shift is the vacuum step of a blank, which is the same stack with a layer of HfO₂, less this stack's.", "check_against_measurements": "This method missed its check: for six elements, differences between mean shifts were 0.32 V off, where 0.25 was allowed and predicting no change gives 0.44. That supports a large change's direction, and not its size. The other quantities are unchecked. Measured with Sr alone, in other stacks: the most negative of five caps of unknown dose (Kirsch et al., Applied Physics Letters, 2008), whose shifts were 0.25 to 0.6 V in size (Sivasubramani et al., VLSI Symposium 2007). No measured shift was compared for Zr.", "limits": "There is no silicon channel, gate metal or fixed charge, and the layer was put at the interface by hand. The potentials have no explicit long-range electrostatics. PET-MAD's energies favour large dipoles more than r²SCAN's do, so it probably exaggerates differences between layers. The slab's free faces can set its gap. The melt's height is fixed by an assumed volume for each oxide, which the added thickness mostly repeats.", "note": "This is one small glass. Its step scatters from glass to glass by 0.6 to 1.2 V, depending on the layer, so only the mean of many is a prediction. A state's shares are as the DFT code divides it among the atoms, and another division would give other shares.", "zero_of_the_shifts": "The blank only adds HfO₂ to HfO₂, which should shift nothing, yet its vacuum step lies 0.26 ± 0.05 V from that of the stack with no layer, for an unknown cause. So the zero of these shifts is unsure by about that much, and those from the blank were mostly more negative than the measured ones.", "threshold_shift_of_all_cells_V": {"mean": -1.057, "standard_error": 0.075, "cells": 128, "mean_from_the_stack_with_no_layer": -0.793}, "r2SCAN": {"vacuum_step_hafnia_less_silica_eV": -0.788, "slab_gap_eV": 4.152, "highest_filled_state_shares": {"O": 0.96, "Si": 0.0, "Hf": 0.04, "Sr": 0.0, "Zr": 0.01}, "lowest_empty_state_shares": {"O": 0.36, "Si": 0.01, "Hf": 0.08, "Sr": 0.06, "Zr": 0.49}, "threshold_shift_V": -0.892, "largest_force_left_eV_per_angstrom": 0.098, "dopants": {"Sr": {"effective_coordination_number": 5.24, "oxygen_bond_angstrom": 2.516, "share_of_its_oxygens_on_Si": 0.52, "share_of_its_oxygens_on_Hf": 0.62}, "Zr": {"effective_coordination_number": 5.08, "oxygen_bond_angstrom": 2.068, "share_of_its_oxygens_on_Si": 0.3, "share_of_its_oxygens_on_Hf": 0.6}}, "Si_O_Si_bridges": 42, "oxygens_on_one_Si": 12, "O_O_bonds": 0}, "structure_from_the_learned_potentials": {"cell_angstrom": [10.5, 10.5, 29.0], "elements": "O O Si O O Si O Si Si O O O Si O O O O O O O O O O Si O O O O O Si Si O Si Si O O O O Si O O O O Si Si O Si Si Si O O Si Si O Si O O O Si O O O Si O Si O O Si O O O Si O O Hf O O O Hf O Hf O O O O O O Hf O O Hf O O O O O Hf O Hf O Hf O Hf O Hf Hf O Hf Hf Hf O Hf O O Hf O O Hf O Hf O Hf O O O O O O O O Hf Hf O Hf O O O O Hf O Hf O O O Sr O Sr O O O O Sr Zr Sr Sr O Sr O O O O Zr", "tags": "101110010000011110111100011001100101111000100010100000101101001000011010121221211211122112111121122211222212222121212122112212211112111222211212111111111111111111", "positions_angstrom": [[6.424, 7.133, 10.755], [4.267, 9.809, 8.665], [9.769, 1.129, 14.1], [7.683, 4.567, 13.696], [9.198, 1.156, 15.596], [1.011, 0.326, 6.618], [6.202, 9.382, 6.744], [7.607, 0.088, 12.203], [4.406, 6.244, 7.086], [1.91, 1.123, 5.516], [3.037, 5.492, 7.477], [6.726, 3.792, 5.057], [10.164, 8.204, 6.505], [1.124, 6.477, 9.826], [6.426, 6.956, 14.949], [0.909, 0.876, 14.165], [8.702, 3.703, 11.322], [7.624, 4.59, 7.475], [2.282, 9.1, 10.275], [6.438, 10.438, 13.25], [9.595, 2.699, 13.628], [2.887, 1.14, 10.032], [8.337, 10.475, 7.735], [10.288, 6.881, 9.046], [7.386, 8.302, 8.783], [2.152, 4.089, 9.285], [7.852, 9.303, 11.212], [5.408, 3.419, 7.338], [9.9, 5.67, 8.04], [2.462, 0.394, 14.037], [4.904, 6.696, 11.088], [10.489, 1.35, 7.323], [3.357, 1.663, 6.043], [2.279, 5.446, 10.216], [8.288, 2.269, 6.403], [2.266, 4.79, 11.681], [10.235, 5.127, 13.183], [5.084, 3.549, 14.62], [7.732, 7.982, 10.297], [9.252, 4.658, 5.553], [2.946, 2.609, 7.324], [0.332, 9.541, 5.892], [2.72, 9.847, 12.823], [2.288, 4.052, 7.652], [7.985, 3.82, 6.085], [8.599, 2.178, 9.039], [7.826, 2.724, 10.353], [4.647, 9.438, 7.124], [2.796, 10.29, 9.231], [0.233, 6.815, 5.87], [1.908, 10.267, 7.842], [6.268, 4.406, 8.328], [8.918, 1.454, 7.641], [4.84, 5.424, 5.72], [3.583, 2.909, 14.736], [10.433, 8.205, 8.119], [1.134, 6.457, 15.298], [6.529, 3.64, 9.765], [7.622, 9.087, 7.398], [9.129, 7.131, 10.2], [4.16, 0.255, 6.271], [5.475, 5.844, 8.295], [9.035, 4.064, 12.895], [4.175, 7.852, 6.877], [10.364, 5.351, 6.508], [8.543, 8.26, 6.345], [1.026, 4.237, 6.651], [2.645, 8.6, 11.756], [4.229, 8.024, 11.819], [4.233, 2.712, 5.127], [7.334, 1.454, 11.248], [5.255, 3.833, 5.742], [5.141, 7.734, 20.345], [6.6, 0.792, 23.883], [9.415, 4.315, 18.499], [6.603, 4.291, 23.893], [1.349, 0.79, 23.884], [8.256, 7.62, 16.803], [2.644, 9.532, 23.514], [3.499, 9.867, 19.167], [6.354, 6.176, 19.84], [9.37, 2.539, 22.124], [0.648, 0.805, 20.163], [3.331, 2.271, 16.181], [8.408, 2.814, 19.234], [9.042, 7.791, 23.936], [6.648, 6.038, 21.931], [4.226, 3.988, 18.376], [5.501, 4.27, 20.137], [6.645, 9.541, 21.926], [1.395, 6.056, 19.811], [7.266, 0.398, 19.102], [3.404, 1.696, 13.594], [2.274, 7.466, 18.612], [6.649, 2.548, 21.929], [0.087, 6.066, 18.182], [1.819, 5.768, 13.467], [1.397, 6.036, 21.931], [2.647, 2.535, 23.517], [6.601, 7.793, 23.885], [6.604, 2.197, 19.685], [2.752, 4.504, 19.745], [7.896, 9.538, 23.51], [4.117, 9.534, 22.124], [10.483, 0.789, 22.41], [7.897, 2.537, 23.514], [5.444, 9.597, 17.459], [7.897, 6.038, 23.516], [2.646, 6.033, 23.519], [10.482, 7.788, 22.41], [3.79, 7.785, 23.941], [3.428, 0.473, 17.401], [3.795, 4.284, 23.943], [8.264, 5.775, 19.398], [5.231, 7.786, 22.414], [7.12, 8.04, 18.984], [4.119, 6.036, 22.131], [9.131, 7.581, 18.582], [1.348, 7.785, 23.886], [10.486, 4.289, 22.414], [5.798, 2.763, 17.894], [1.467, 9.483, 19.472], [9.041, 0.786, 23.935], [9.368, 9.54, 22.118], [5.576, 5.903, 17.97], [3.789, 0.78, 23.937], [1.399, 2.545, 21.93], [0.242, 7.72, 20.325], [0.22, 4.329, 20.281], [5.195, 0.893, 20.383], [2.556, 6.769, 16.712], [5.236, 4.288, 22.418], [2.407, 3.92, 14.294], [1.566, 2.655, 19.784], [3.239, 2.184, 18.74], [4.122, 2.538, 22.13], [1.395, 9.536, 21.927], [9.045, 4.287, 23.937], [5.231, 0.786, 22.411], [1.591, 0.12, 17.698], [5.662, 9.619, 19.517], [1.352, 4.288, 23.892], [0.451, 2.924, 18.154], [9.369, 6.038, 22.127], [0.705, 3.318, 15.853], [8.972, 4.267, 16.556], [4.87, 8.905, 14.134], [1.711, 7.476, 12.398], [3.069, 4.944, 17.049], [5.209, 5.386, 12.005], [3.123, 10.255, 15.36], [9.057, 6.359, 15.038], [5.542, 5.436, 13.955], [7.236, 2.722, 15.778], [9.476, 0.818, 18.068], [9.069, 0.204, 12.987], [3.777, 2.78, 11.216], [4.192, 7.692, 16.281], [10.223, 9.164, 18.4], [3.737, 6.226, 14.094], [3.717, 6.232, 10.072], [6.128, 7.637, 16.988]]}, "structure_after_r2SCAN": {"cell_angstrom": [10.5, 10.5, 29.0], "elements": "O O Si O O Si O Si Si O O O Si O O O O O O O O O O Si O O O O O Si Si O Si Si O O O O Si O O O O Si Si O Si Si Si O O Si Si O Si O O O Si O O O Si O Si O O Si O O O Si O O Hf O O O Hf O Hf O O O O O O Hf O O Hf O O O O O Hf O Hf O Hf O Hf O Hf Hf O Hf Hf Hf O Hf O O Hf O O Hf O Hf O Hf O O O O O O O O Hf Hf O Hf O O O O Hf O Hf O O O Sr O Sr O O O O Sr Zr Sr Sr O Sr O O O O Zr", "tags": "101110010000011110111100011001100101111000100010100000101101001000011010121221211211122112111121122211222212222121212122112212211112111222211212111111111111111111", "positions_angstrom": [[6.409, 7.086, 10.742], [4.267, 9.809, 8.665], [9.666, 1.124, 14.071], [7.56, 4.442, 13.698], [9.049, 1.146, 15.548], [1.011, 0.326, 6.618], [6.202, 9.382, 6.744], [7.5, 0.074, 12.159], [4.406, 6.244, 7.086], [1.91, 1.123, 5.516], [3.037, 5.492, 7.477], [6.726, 3.792, 5.057], [10.164, 8.204, 6.505], [1.131, 6.478, 9.798], [6.251, 6.882, 14.956], [0.781, 0.772, 14.14], [8.642, 3.642, 11.329], [7.624, 4.59, 7.475], [2.28, 9.083, 10.254], [6.322, 10.412, 13.193], [9.595, 2.703, 13.621], [2.878, 1.127, 10.028], [8.337, 10.475, 7.735], [10.288, 6.881, 9.046], [7.386, 8.302, 8.783], [2.14, 4.076, 9.276], [7.8, 9.265, 11.218], [5.408, 3.419, 7.338], [9.9, 5.67, 8.04], [2.345, 0.342, 14.027], [4.884, 6.659, 11.086], [10.489, 1.35, 7.323], [3.357, 1.663, 6.043], [2.259, 5.43, 10.213], [8.288, 2.269, 6.403], [2.191, 4.773, 11.671], [10.085, 5.15, 13.149], [4.888, 3.515, 14.646], [7.71, 7.953, 10.293], [9.252, 4.658, 5.553], [2.946, 2.609, 7.324], [0.332, 9.541, 5.892], [2.674, 9.8, 12.819], [2.288, 4.052, 7.652], [7.985, 3.82, 6.085], [8.599, 2.178, 9.039], [7.778, 2.691, 10.338], [4.647, 9.438, 7.124], [2.793, 10.281, 9.231], [0.233, 6.815, 5.87], [1.908, 10.267, 7.842], [6.268, 4.406, 8.328], [8.918, 1.454, 7.641], [4.84, 5.424, 5.72], [3.381, 2.888, 14.743], [10.433, 8.205, 8.119], [0.973, 6.462, 15.254], [6.513, 3.632, 9.749], [7.622, 9.087, 7.398], [9.122, 7.122, 10.194], [4.16, 0.255, 6.271], [5.475, 5.844, 8.295], [8.938, 4.027, 12.897], [4.175, 7.852, 6.877], [10.364, 5.351, 6.508], [8.543, 8.26, 6.345], [1.026, 4.237, 6.651], [2.616, 8.567, 11.735], [4.2, 7.987, 11.81], [4.233, 2.712, 5.127], [7.226, 1.413, 11.176], [5.255, 3.833, 5.742], [4.88, 7.663, 20.323], [6.311, 0.734, 23.863], [9.165, 4.248, 18.492], [6.314, 4.234, 23.873], [1.06, 0.732, 23.864], [8.027, 7.563, 16.806], [2.355, 9.475, 23.494], [3.237, 9.807, 19.159], [6.103, 6.103, 19.826], [9.081, 2.482, 22.104], [0.382, 0.746, 20.13], [3.075, 2.243, 16.175], [8.132, 2.745, 19.171], [8.752, 7.734, 23.916], [6.359, 5.981, 21.911], [3.964, 3.928, 18.359], [5.224, 4.203, 20.115], [6.356, 9.484, 21.906], [1.134, 5.992, 19.8], [7.018, 0.332, 19.118], [3.253, 1.671, 13.599], [2.022, 7.413, 18.618], [6.36, 2.491, 21.909], [-0.161, 6.003, 18.159], [1.675, 5.754, 13.44], [1.108, 5.978, 21.911], [2.358, 2.478, 23.497], [6.312, 7.735, 23.865], [6.338, 2.136, 19.669], [2.482, 4.444, 19.721], [7.607, 9.481, 23.49], [3.828, 9.477, 22.104], [10.194, 0.732, 22.39], [7.608, 2.48, 23.494], [5.217, 9.531, 17.467], [7.608, 5.981, 23.496], [2.356, 5.976, 23.499], [10.193, 7.731, 22.39], [3.501, 7.728, 23.921], [3.188, 0.426, 17.408], [3.506, 4.226, 23.923], [8.006, 5.696, 19.384], [4.942, 7.728, 22.394], [6.876, 7.963, 18.99], [3.83, 5.979, 22.111], [8.887, 7.515, 18.585], [1.06, 7.728, 23.866], [10.197, 4.232, 22.394], [5.525, 2.686, 17.872], [1.212, 9.415, 19.452], [8.752, 0.729, 23.915], [9.079, 9.482, 22.098], [5.338, 5.831, 17.948], [3.5, 0.723, 23.917], [1.11, 2.488, 21.91], [-0.03, 7.654, 20.308], [-0.053, 4.273, 20.259], [4.92, 0.838, 20.359], [2.337, 6.749, 16.715], [4.947, 4.231, 22.398], [2.218, 3.899, 14.276], [1.301, 2.594, 19.775], [2.968, 2.129, 18.728], [3.833, 2.481, 22.11], [1.106, 9.479, 21.907], [8.756, 4.229, 23.917], [4.942, 0.729, 22.391], [1.355, 0.039, 17.656], [5.417, 9.557, 19.53], [1.063, 4.231, 23.872], [0.199, 2.853, 18.146], [9.08, 5.981, 22.107], [0.54, 3.296, 15.877], [8.763, 4.213, 16.539], [4.769, 8.876, 14.147], [1.652, 7.454, 12.342], [2.812, 4.911, 17.032], [5.166, 5.335, 11.983], [3.001, 10.217, 15.357], [8.891, 6.281, 15.077], [5.4, 5.383, 13.951], [7.052, 2.68, 15.775], [9.237, 0.75, 18.034], [8.951, 0.264, 12.92], [3.697, 2.759, 11.286], [3.981, 7.623, 16.253], [9.972, 9.097, 18.379], [3.604, 6.165, 14.026], [3.699, 6.198, 10.067], [5.907, 7.58, 17.002]]}, "run_times": ["melt and quench of 2 cells with the learned potential PET-MAD, 64 runs (162 atoms): 3,407 to 6,170 s each on 4 vCPUs (AMD EPYC).", "r²SCAN relaxation, 128 runs (162 atoms): 111 to 1,262 s each on 16 vCPUs (AMD EPYC, Intel Xeon).", "HSE06 single point, 4 runs (162 atoms): 439 to 702 s each on 16 vCPUs (AMD EPYC)."]}